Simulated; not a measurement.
{"formula": "AgAuF4", "space_group": "I4/mcm", "property": "shifts of the vibrations at Γ with pressure", "method": {"name": "harmonic modes at Γ, from force constants by perturbation theory in r²SCAN, in cells with 2% less and more volume, with the shape and atoms relaxed", "program": "The DFT code, with our own scripts for the modes and their slopes", "known_error": "In our tests on 14 insulators without moments, half of 62 measured slopes, all under 10 cm⁻¹ per GPa, were met within 0.4, and nine in ten within 1.1."}, "notes": ["A Grüneisen parameter is −d ln ν/d ln V, and a slope is that times the frequency over the bulk modulus, both at zero pressure and 0 K.", "In our tests, two codes' Grüneisen parameters differed by up to 0.15 for lines above 170 cm⁻¹, and mostly by up to 0.4 for those from 90 to 150, and none under 90 was compared. For a line near 90 cm⁻¹ that pressure softens fast, they were −5.9 and −4.4.", "Polar modes are taken at their transverse frequencies.", "The values leave out spin–orbit coupling.", "The remaining notes are on the crystal's structure and ground state.", "r²SCAN puts Cu's and Ag's filled d levels too high, so such a compound's gap is typically 1 to 2 eV too narrow, and can close."], "structure": {"cell": {"a": 5.731, "c": 10.746}, "sites": [["Ag", "4a", 0, 0, 0.25], ["Au", "4d", 0, 0.5, 0], ["F", "16l", 0.1709, 0.6709, 0.1277]], "relaxed_in": "r²SCAN", "starting_structure": "a measured one from the Crystallography Open Database"}, "values": {"highest_mode_slope_cm-1_per_GPa": 2.9, "highest_mode_gruneisen_parameter": 0.27, "least_gruneisen_parameter_of_modes_from_50_cm-1": -0.03, "modes": [{"frequency_cm-1": 57, "symmetry": "B1u", "allowed_in": "neither Raman nor infrared", "gruneisen_parameter": 3.2, "slope_cm-1_per_GPa": 3.5, "kinetic_energy_and_motion": "Au 74%, F 26%; shifts AuF₄ groups"}, {"frequency_cm-1": 66, "symmetry": "A2g", "allowed_in": "neither Raman nor infrared", "gruneisen_parameter": 0.4, "slope_cm-1_per_GPa": 0.5, "kinetic_energy_and_motion": "Ag 93%"}, {"frequency_cm-1": 80, "symmetry": "Eu", "allowed_in": "infrared", "gruneisen_parameter": 2.0, "slope_cm-1_per_GPa": 3.2, "kinetic_energy_and_motion": "Au 62%, Ag 20%, F 19%; shifts AuF₄ groups"}, {"frequency_cm-1": 84, "symmetry": "Eg", "allowed_in": "Raman", "gruneisen_parameter": 0.4, "slope_cm-1_per_GPa": 0.7, "kinetic_energy_and_motion": "F 64%, Ag 36%; turns AuF₄ groups"}, {"frequency_cm-1": 101, "symmetry": "Eu", "allowed_in": "infrared", "gruneisen_parameter": 2.9, "slope_cm-1_per_GPa": 5.8, "kinetic_energy_and_motion": "Ag 50%, Au 48%"}, {"frequency_cm-1": 108, "symmetry": "A2u", "allowed_in": "infrared", "gruneisen_parameter": 3.1, "slope_cm-1_per_GPa": 6.5, "kinetic_energy_and_motion": "Ag 72%, Au 20%"}, {"frequency_cm-1": 110, "symmetry": "B1g", "allowed_in": "Raman", "gruneisen_parameter": 4.0, "slope_cm-1_per_GPa": 8.5, "kinetic_energy_and_motion": "F 100%; turns AuF₄ groups"}, {"frequency_cm-1": 111, "symmetry": "Eg", "allowed_in": "Raman", "gruneisen_parameter": 3.2, "slope_cm-1_per_GPa": 6.9, "kinetic_energy_and_motion": "Ag 63%, F 37%"}, {"frequency_cm-1": 129, "symmetry": "Eg", "allowed_in": "Raman", "gruneisen_parameter": 3.4, "slope_cm-1_per_GPa": 8.3, "kinetic_energy_and_motion": "F 99%; turns AuF₄ groups"}, {"frequency_cm-1": 188, "symmetry": "A2g", "allowed_in": "neither Raman nor infrared", "gruneisen_parameter": 3.23, "slope_cm-1_per_GPa": 11.8, "kinetic_energy_and_motion": "F 93%; turns AuF₄ groups"}, {"frequency_cm-1": 199, "symmetry": "B2u", "allowed_in": "neither Raman nor infrared", "gruneisen_parameter": 0.76, "slope_cm-1_per_GPa": 2.9, "kinetic_energy_and_motion": "F 100%; bends AuF₄ groups"}, {"frequency_cm-1": 207, "symmetry": "B2g", "allowed_in": "Raman", "gruneisen_parameter": 0.35, "slope_cm-1_per_GPa": 1.4, "kinetic_energy_and_motion": "F 100%; bends AuF₄ groups"}, {"frequency_cm-1": 214, "symmetry": "A1g", "allowed_in": "Raman", "gruneisen_parameter": 0.12, "slope_cm-1_per_GPa": 0.5, "kinetic_energy_and_motion": "F 100%; bends AuF₄ groups"}, {"frequency_cm-1": 231, "symmetry": "A2u", "allowed_in": "infrared", "gruneisen_parameter": -0.03, "slope_cm-1_per_GPa": -0.1, "kinetic_energy_and_motion": "F 90%; bends AuF₄ groups"}, {"frequency_cm-1": 233, "symmetry": "Eu", "allowed_in": "infrared", "gruneisen_parameter": 0.24, "slope_cm-1_per_GPa": 1.1, "kinetic_energy_and_motion": "F 85%; bends AuF₄ groups"}, {"frequency_cm-1": 251, "symmetry": "B1u", "allowed_in": "neither Raman nor infrared", "gruneisen_parameter": 0.19, "slope_cm-1_per_GPa": 0.9, "kinetic_energy_and_motion": "F 91%; bends AuF₄ groups"}, {"frequency_cm-1": 251, "symmetry": "A1u", "allowed_in": "neither Raman nor infrared", "gruneisen_parameter": 1.18, "slope_cm-1_per_GPa": 5.7, "kinetic_energy_and_motion": "F 100%; bends AuF₄ groups"}, {"frequency_cm-1": 253, "symmetry": "Eu", "allowed_in": "infrared", "gruneisen_parameter": 0.66, "slope_cm-1_per_GPa": 3.2, "kinetic_energy_and_motion": "F 91%; bends AuF₄ groups"}, {"frequency_cm-1": 516, "symmetry": "A1g", "allowed_in": "Raman", "gruneisen_parameter": 0.02, "slope_cm-1_per_GPa": 0.2, "kinetic_energy_and_motion": "F 100%; stretches Au–F symmetrically"}, {"frequency_cm-1": 520, "symmetry": "B2g", "allowed_in": "Raman", "gruneisen_parameter": 0.02, "slope_cm-1_per_GPa": 0.2, "kinetic_energy_and_motion": "F 100%; stretches Au–F symmetrically"}, {"frequency_cm-1": 522, "symmetry": "Eg", "allowed_in": "Raman", "gruneisen_parameter": 0.27, "slope_cm-1_per_GPa": 2.8, "kinetic_energy_and_motion": "F 100%; stretches Au–F antisymmetrically"}, {"frequency_cm-1": 544, "symmetry": "Eu", "allowed_in": "infrared", "gruneisen_parameter": 0.27, "slope_cm-1_per_GPa": 2.8, "kinetic_energy_and_motion": "F 82%, Au 18%; stretches Au–F antisymmetrically"}, {"frequency_cm-1": 546, "symmetry": "B1u", "allowed_in": "neither Raman nor infrared", "gruneisen_parameter": 0.31, "slope_cm-1_per_GPa": 3.3, "kinetic_energy_and_motion": "F 83%, Au 17%; stretches Au–F antisymmetrically"}, {"frequency_cm-1": 553, "symmetry": "A2u", "allowed_in": "infrared", "gruneisen_parameter": 0.27, "slope_cm-1_per_GPa": 2.9, "kinetic_energy_and_motion": "F 82%, Au 18%; stretches Au–F antisymmetrically"}], "bulk_modulus_GPa": 52, "percent_change_of_axes_for_1_percent_of_volume": {"a": 0.42, "c": 0.16}}, "ground_state": {"method": "r²SCAN", "program": "dft", "energy_above_hull_meV_per_atom": 0, "magnetic_order": "none"}, "notes_on_the_results": {"notes": ["A separate calculation of its harmonic spectrum, by frozen waves, found no imaginary mode at its own wavevectors."]}, "run_times": {"this_property": ["r²SCAN relaxation in a fixed cell, 5 runs (12 atoms, 245 k-points): from 6 s to 9 s (both of those: 1 step) on 16 vCPUs (AMD EPYC), summing to 37 s.", "r²SCAN DFPT Γ-point phonons with their ground state, 4 runs (12 atoms): from 30 s (147 k-points) to 96 s (600 k-points) on 16 vCPUs (AMD EPYC), summing to 4.4 min.", "Together these used 81 vCPU-minutes."]}}